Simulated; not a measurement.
{"formula": "ZnSnF6", "space_group": "R-3", "property": "lattice thermal conductivity", "of": {"temperature_K": 300}, "method": {"name": "the phonons' Boltzmann equation with three-phonon, four-phonon and isotope scattering, and wave-like tunnelling between branches, on forces from r²SCAN", "program": "The DFT code, phono3py 4.13 and FourPhonon 1.3, with our own scripts for the force constants", "known_error": "In our test of r²SCAN near 300 K on 44 crystals that are bonded in three dimensions, it lay typically 13% above single crystals' measured values and 50% above polycrystals', and one in ten was off by a factor of 2."}, "notes": ["The crystal is taken as perfectly ordered, and any mixing of its elements on one kind of site, as in a solid solution, would usually lower the conductivity, and greatly if their masses differ widely.", "The conductivity is a mean over directions, for the perfect lattice as it is at 0 K, whether or not that survives to this temperature.", "The force constants were fitted to the forces in 170 randomly displaced supercells, with Born charges found by perturbation theory with r²SCAN.", "The strongest bonds set the cubic forces' share, which says little of a loosely held atom.", "The carriers' medians are weighted by the heat that each mode carries, and that of the free path needn't be the product of the other two. These medians follow whichever modes still carry the heat, so more scattering can raise them.", "Branches are counted from the lowest at each wavevector.", "The phonons' mesh has 1,089 wavevectors, and a listed mode's share of the heat is that of all its equivalent wavevectors together. The modes nearest Γ also stand for the longer waves that the mesh misses, so their shares, and those of the lowest frequencies, depend on the mesh.", "Tunnelling between branches is in the conductivity, and is left out of the shares of the heat and of the medians.", "The grains' walls are taken to scatter every phonon. The values by axis within one grain have the bulk crystal's tunnelling.", "Wavevectors q are in the reciprocal axes of the conventional cell.", "The values leave out spin–orbit coupling.", "The remaining notes are on the crystal's structure and ground state.", "The gap of a halide in r²SCAN is typically 25 to 35% too narrow, by our tests."], "structure": {"cell": {"a": 5.137, "c": 13.936}, "sites": [["Zn", "3a", 0, 0, 0], ["Sn", "3b", 0, 0, 0.5], ["F", "18f", 0.0037, 0.373, 0.2488]], "relaxed_in": "r²SCAN", "starting_structure": "a calculated one from the Materials Project"}, "values": {"conductivity_W_per_m_K": 5.2, "conductivity_by_axis_W_per_m_K": {"a": 4.5, "b": 4.5, "c": 6.7}, "isotopically_pure_conductivity_W_per_m_K": 5.2, "conductivity_in_100_nm_grains_W_per_m_K": 4.2, "conductivity_by_axis_within_one_100_nm_grain_W_per_m_K": {"a": 3.7, "b": 3.7, "c": 5.1}, "frequency_below_which_heat_is_carried_in_100_nm_grains_cm-1": {"50%": 67, "90%": 163}, "percent_of_heat_by_the_lowest_three_branches_in_100_nm_grains": 83, "lattice_thermal_diffusivity_mm2_per_s": 2.0, "isochoric_heat_capacity_MJ_per_m3_K": 2.62, "heat_carriers": {"median_free_path_nm": 15, "median_speed_km_per_s": 2.7, "median_lifetime_ps": 5.7, "percent_of_heat_capacity_that_carries_half_the_heat": 2.7}, "frequency_below_which_heat_is_carried_cm-1": {"50%": 60, "90%": 139}, "percent_of_heat_by_frequency_cm-1": {"0 to 25": 14, "25 to 50": 25, "50 to 75": 28, "75 to 100": 18, "100 to 125": 3, "125 to 150": 3, "150 to 175": 2, "175 to 200": 1, "200 to 225": 1, "225 to 250": 1, "over 250": 4}, "percent_of_heat_by_branch": {"1": 36, "2": 31, "3": 20, "4": 1, "5": 1, "6": 2, "7 to 24": 9}, "modes_that_carry_the_most_heat": [{"branch": 1, "at": "q = (1/11, 0, 0)", "equivalent_wavevectors": 6, "frequency_cm-1": 17, "speed_km_per_s": 3.4, "lifetime_ps": 54, "percent_of_heat": 4.5}, {"branch": 2, "at": "q = (1/11, 0, 0)", "equivalent_wavevectors": 6, "frequency_cm-1": 17, "speed_km_per_s": 3.1, "lifetime_ps": 44, "percent_of_heat": 3.1}, {"branch": 3, "at": "q = (1/11, 0, 0)", "equivalent_wavevectors": 6, "frequency_cm-1": 26, "speed_km_per_s": 4.5, "lifetime_ps": 17, "percent_of_heat": 2.5}, {"branch": 2, "at": "q = (0, 1/11, 1/3)", "equivalent_wavevectors": 6, "frequency_cm-1": 24, "speed_km_per_s": 3.0, "lifetime_ps": 32, "percent_of_heat": 2.2}, {"branch": 3, "at": "q = (0, 0, 1/3)", "equivalent_wavevectors": 2, "frequency_cm-1": 34, "speed_km_per_s": 4.2, "lifetime_ps": 24, "percent_of_heat": 1.4}, {"branch": 1, "at": "q = (0, 1/11, 1/3)", "equivalent_wavevectors": 6, "frequency_cm-1": 21, "speed_km_per_s": 2.2, "lifetime_ps": 38, "percent_of_heat": 1.4}, {"branch": 1, "at": "q = (1/11, 0, 1/3)", "equivalent_wavevectors": 6, "frequency_cm-1": 19, "speed_km_per_s": 1.8, "lifetime_ps": 52, "percent_of_heat": 1.2}, {"branch": 3, "at": "q = (1/11, 0, 1/3)", "equivalent_wavevectors": 6, "frequency_cm-1": 43, "speed_km_per_s": 4.0, "lifetime_ps": 10, "percent_of_heat": 1.2}], "heat_capacity_weighted_anharmonic_linewidth_percent_of_frequency": 3.2, "cubic_forces_at_classical_thermal_displacements_percent_of_harmonic": 19, "four_phonon_percent_of_heat_carrying_phonons_scattering": 12, "tunnelling_percent_of_conductivity": 7}, "ground_state": {"method": "r²SCAN", "program": "dft", "energy_above_hull_meV_per_atom": 0, "magnetic_order": "none"}, "notes_on_the_results": {"notes": ["The conductivity would be 13% higher without four-phonon scattering, and 1% lower in the relaxation-time approximation.", "Our own correction for the longest sound waves, which phono3py's mesh samples poorly, gives 8% of the conductivity.", "Tunnelling isn't calculated again for the mean values without four-phonon scattering, with one isotope of each element and in grains, but is held at 0.38 W/(m K).", "By the fitted force constants, the lowest optical mode at Γ is 121 cm⁻¹, with 100% of its kinetic energy on F; and the lowest mode of the waves that double the cell, at q = (0, 1/2, 1), is 55 cm⁻¹, with 45% of its kinetic energy on Sn, 28% on F and 27% on Zn.", "A separate calculation of its harmonic spectrum, by frozen waves, found no imaginary mode at its own wavevectors."]}, "run_times": {"this_property": ["Drawing of randomly displaced supercells: 2 s on 4 vCPUs (AMD EPYC).", "r²SCAN single point, 174 runs: from 6 s (24 atoms, 9 k-points) to 21 s (40 atoms, 9 k-points) on 4 vCPUs (AMD EPYC), summing to 38 min.", "r²SCAN DFPT permittivity and Born charges with their ground state (8 atoms, 98 k-points, further k-points of its own for the field's response): 6 s on 16 vCPUs (AMD EPYC).", "phono3py and FourPhonon, phonon Boltzmann transport with three-phonon scattering and randomly sampled four-phonon processes, after a fit of force constants to given forces (8 atoms, 1,089 three-phonon q-points): 3.7 min on 16 vCPUs (AMD EPYC).", "Together these used 3.6 vCPU-hours."]}}